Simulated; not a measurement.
{"formula": "Cr6RuSi", "space_group": "Pm-3", "property": "Bader charges", "method": {"name": "r²SCAN, with Bader's analysis of the density", "program": "our DFT code", "known_error": "In our tests on over 100 crystals, our DFT code's and VASP's mean charges of an element differed by 0.01 e in the median, and by about 0.3 e at most, in perchlorates, where our DFT code's match a calculation with all the electrons."}, "notes": ["A Bader charge is not an oxidation state: in a salt it's usually smaller, and in an alloy it also counts how the atoms share the space.", "Our own script averages the atoms' charges, and gives any maximum of the density on a bond between two like atoms of a non-metal or metalloid to those atoms.", "Electrons between the atoms, as in an electride, count as an atom's unless the density has a maximum there.", "The remaining notes are on the crystal's structure and ground state.", "r²SCAN puts the magnetic metals Cr, Fe and Co too low in energy beside many of their compounds, so one that has been made can seem unstable, most of all where that element is among its competing phases.", "r²SCAN can give a metal moments that are too large, or that the real one lacks, and can choose the wrong order."], "caution": "The crystal's structure or ground state is in some doubt; see the notes after the results.", "structure": {"cell": {"a": 4.648}, "sites": [["Cr", "6f", 0.2579, 0, 0.5], ["Ru", "1a", 0, 0, 0], ["Si", "1b", 0.5, 0.5, 0.5]], "relaxed_in": "r²SCAN", "starting_structure": "a calculated one, made by putting other elements into a structure from the Materials Project or the Crystallography Open Database and relaxing it with the learned potential PET-OMat"}, "values": {"mean_charges_e": {"Cr": 0.4, "Ru": -1.42, "Si": -1.0}, "mean_basin_volumes_Å3": {"Cr": 11.1, "Ru": 18.2, "Si": 15.8}}, "ground_state": {"method": "r²SCAN", "program": "our DFT code", "energy_above_hull_meV_per_atom": 209, "magnetic_order": "antiferromagnetic"}, "notes_on_the_results": {"notes": ["The remaining notes are on the crystal's structure and ground state.", "In its magnetic order, a distortion strains the crystal by up to 0.5% and shifts atoms by up to 0.03 Å, which is averaged out in the structure that is given."]}, "run_times": {"this_property": ["Our DFT code, r²SCAN single point with Bader charges (8 atoms, 864 k-points, spin-polarised): 58 s on 16 vCPUs (AMD EPYC)."]}}